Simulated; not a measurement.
{"series": "The coherent twin boundary on (1 1 1) in zinc-blende AlAs, by free carriers", "what_changes": "the free carriers", "about": "These values are gathered from the members' own records, and the series may have further members that aren't given here. A pair of members is compared in the methods that have both. The methods disagree on it if two put it in opposite orders, each by more than any stated margin, and it's otherwise too close to tell if one is within that margin. Signs are counted likewise. A percentage is null where the mean size is within the margin. Agreement between methods doesn't show that they're right.", "quantities": [{"quantity": "the fault's energy, in mJ/m²", "methods_and_checks": [{"for": ["10×10²⁰ free electrons per cm³", "2×10²⁰ free electrons per cm³", "2×10²⁰ free holes per cm³", "10×10²⁰ free holes per cm³"], "about": "r²SCAN relaxed a member in the DFT code, with plane waves and PAW, and any other functional is a single point on that structure, scaled to its own volume but for HSE06 and TASK. The carriers have a uniform background of opposite charge in place of dopants, in the neutral crystal's lattice. The smearing weakens their binding, and a deep level can draw only on the carriers of this short cell. Against measured intrinsic, I2 and single Shockley faults in 20 semiconductors, the median error was 10% (6 mJ/m²) in r²SCAN, 11% in HSE06, 18% in PBEsol and 29% in LDA. r²SCAN missed by a factor of 1.7 to 4.6 in ZnO, where it was low, and in GaN, InN, BeO, ZnS and ZnSe, where it was high. Other stackings' energies weren't checked. The effect of strain or of carriers hasn't been checked against measurements."}, {"for": ["none"], "about": "r²SCAN relaxed a member in the DFT code, with plane waves and PAW, and any other functional is a single point on that structure, scaled to its own volume but for HSE06 and TASK. Against measured intrinsic, I2 and single Shockley faults in 20 semiconductors, the median error was 10% (6 mJ/m²) in r²SCAN, 11% in HSE06, 18% in PBEsol and 29% in LDA. r²SCAN missed by a factor of 1.7 to 4.6 in ZnO, where it was low, and in GaN, InN, BeO, ZnS and ZnSe, where it was high. Other stackings' energies weren't checked."}], "members": [{"member": "10×10²⁰ free electrons per cm³", "note": "In HSE06 the DFT code warned of excitonic_instability. That is a numerical caution on a cell with little or no gap, and not a finding.", "r2SCAN": 30.1, "HSE06": 29.4, "PBEsol": 24.7, "LDA": 26.0}, {"member": "2×10²⁰ free electrons per cm³", "note": "In HSE06 the DFT code warned of excitonic_instability. That is a numerical caution on a cell with little or no gap, and not a finding.", "r2SCAN": 16.5, "HSE06": 14.8, "PBEsol": 11.5, "LDA": 12.2}, {"member": "none", "r2SCAN": 12.0, "HSE06": 10.3, "PBEsol": 7.1, "LDA": 7.6}, {"member": "2×10²⁰ free holes per cm³", "note": "In HSE06 the DFT code warned of excitonic_instability. That is a numerical caution on a cell with little or no gap, and not a finding.", "r2SCAN": 11.5, "HSE06": 9.6, "PBEsol": 6.7, "LDA": 7.1}, {"member": "10×10²⁰ free holes per cm³", "note": "In HSE06 the DFT code warned of excitonic_instability. That is a numerical caution on a cell with little or no gap, and not a finding.", "r2SCAN": 10.7, "HSE06": 8.5, "PBEsol": 6.0, "LDA": 6.4}], "agreement": {"margin": 2.0, "all methods": {"on_each_member's_sign": {"agree": 5, "disagree": 0}, "on_each_pair's_order": {"agree": 7, "disagree": 0, "too_close_to_tell": 3}}, "HSE06 against r2SCAN": {"on_each_member's_sign": {"agree": 5, "disagree": 0}, "on_each_pair's_order": {"agree": 7, "disagree": 0, "too_close_to_tell": 3}, "mean_difference": -1.64, "mean_absolute_difference_as_percent_of_the_mean_size": 10.1, "mean_absolute_difference_in_changes_between_members_as_percent_of_their_mean_size": 7.3}, "PBEsol against r2SCAN": {"on_each_member's_sign": {"agree": 5, "disagree": 0}, "on_each_pair's_order": {"agree": 7, "disagree": 0, "too_close_to_tell": 3}, "mean_difference": -4.96, "mean_absolute_difference_as_percent_of_the_mean_size": 30.7, "mean_absolute_difference_in_changes_between_members_as_percent_of_their_mean_size": 3.7}, "LDA against r2SCAN": {"on_each_member's_sign": {"agree": 5, "disagree": 0}, "on_each_pair's_order": {"agree": 7, "disagree": 0, "too_close_to_tell": 3}, "mean_difference": -4.3, "mean_absolute_difference_as_percent_of_the_mean_size": 26.6, "mean_absolute_difference_in_changes_between_members_as_percent_of_their_mean_size": 1.6}}}]}